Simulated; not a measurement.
{"subject": "Diffusion of one Sn adatom on bare InAs(110)", "series": ["Adatoms on bare InAs(110), in which the adatom changes", "Sn adatoms on bare faces of compounds and semiconductors, in which the substrate changes"], "substrate": "The cell has In₃₀As₃₀ and one adatom, in 12.90 × 12.16 Å at 90°, and is 24.6 Å high. The slab was cut from the bulk crystal, with 5 atomic layers and a bare, relaxed back. The lowest 2 are held. Its lattice constants are r²SCAN+rVV10's. The clean slab was relaxed in each semilocal method, also from one random shake, which found nothing lower by over 0.02 eV.", "method": {"r²SCAN+rVV10": "Plane-wave PAW in the DFT code, with a cutoff of 450 eV (the middle of a smooth one), 2 × 2 k-points shifted off Γ, Gaussian smearing of 0.01 eV extrapolated to zero, and a dipole correction. Spin is collinear, with a free moment. Each site and saddle is converged to 0.03 eV/Å on DFT's own forces, and each saddle's DFT curvature along its path is negative or nearly zero, unless a doubt says otherwise. Forces had an SCF tolerance of 1e-6 eV an atom, which is looser than the default. Each energy had the default, and the program's search for lower electronic states.", "rev-vdW-DF2": "Converged in the same way in the same cell, with a cutoff of 420 eV. Its points began at r²SCAN+rVV10's, and it had no search of its own for other sites or paths.", "PBEsol": "Converged in the same way in the same cell, with a cutoff of 420 eV. Its points began at r²SCAN+rVV10's, and it had no search of its own for other sites or paths.", "HSE06+D3(BJ)": "Single points on r²SCAN+rVV10's structures, at 420 eV, with the search for lower electronic states. D3 has its published weights, under which its coefficients can jump along a path, so the barriers are HSE06's without it. Only each route's highest saddle was repeated.", "search": "The learned potential PET-MAD-S v1.6.0 and then PET-OMAD-S v1.0.0, corrected to this case's 69 r²SCAN+rVV10 points, proposed the structures. From 16 unlike places it found 3 sites and traced 4 paths between sites. Exchange with the surface's atoms isn't covered. Every energy here is DFT's, but which sites a saddle joins, and the stability of each point in other directions, rest on that corrected potential. Further rounds let routes stop at minima beneath the surface that lie above the lowest site, but DFT converged no lower route, so the sites and routes are the earlier rounds'.", "left_out": "The energies have no zero-point or thermal part, and no spin–orbit coupling. The cell is neutral, and the surface has no defects but those named."}, "known_errors": ["Against 87 measured barriers on flat faces, mostly of metals, r²SCAN+rVV10's median error is 26% (0.08 eV), more often too high than too low, which misses our mark of 20%. Between cases that share an adatom or a substrate and differ by over 0.1 eV, it has the right order in 169 of 186 pairs, with a mean error of 47% of the mean difference. The measurements have errors too, and those of different laboratories sometimes differ severalfold. Only 9 of them aren't on metals (Ge(001), Si(001), TiO2(110), graphene), and there the median error is 31% (0.09 eV), or 26% in PBEsol.", "Against 26 measured adsorption energies of metal atoms, nearly all on metals, r²SCAN+rVV10's median error is 26% (0.53 eV; always guessing the measured median gives 15%), and it binds too strongly in 21. That misses our mark of 10%.", "A harder search from other starts, begun on another potential, was made for 19 random cases of this sort (4 slower ones, on the less symmetric faces above all, had not ended, and may do worse). It changed 1 of 18 barriers by over 0.03 eV (+0.12 eV), and 3 more had a value in only one of the searches. Rearranged structures are only met by chance, and it met one over 0.1 eV below the usual search's lowest in 4 of those cases. In one its lowest site was 0.1 eV (3%) lower.", "Thicker or wider slabs of this sort weren't tried with an adatom."], "meanings": "An adsorption energy is from the clean slab and the free atom, and is negative where the atom binds. A barrier for hopping is the highest saddle on the lowest route that was found from the adatom's lowest site to a copy of it, less that site's energy. A structure counts as rearranged, and not as a site, if an atom of the slab has left its place, or if the adatom lies over 2 Å below where it would touch the slab from above (by covalent radii).", "doubts": ["Some of these results are doubtful; see the notes after them."], "energies_eV": {"barrier for hopping, in the easiest direction": {"r²SCAN+rVV10": 0.43, "rev-vdW-DF2": 0.392, "PBEsol": 0.515, "HSE06": 0.378}, "barrier for hopping, in any other direction": {"r²SCAN+rVV10": 0.885, "rev-vdW-DF2": 0.876, "PBEsol": 0.909, "HSE06": 0.811}, "adsorption energy": {"r²SCAN+rVV10": -2.517, "rev-vdW-DF2": -2.578, "PBEsol": -2.745, "HSE06+D3(BJ)": -2.597}, "adsorption energy in the rearranged structure": {"r²SCAN+rVV10": -2.93}}, "agreement_between_methods": ["The barrier for hopping spans 0.137 eV among these 4 methods, or 32% of their mean size.", "The adsorption energy spans 0.228 eV among these 4 methods, or 9% of their mean size.", "They agree on the sign of each energy that more than one of them gives."], "rates_per_second": {"about": "At 25, 100, 250 and 400 °C, for crossing one copy of that saddle from the site that its barrier counts from, by transition-state theory with no tunnelling or recrossing. Every method takes r²SCAN+rVV10's prefactors, which treat the adatom alone, on a held slab, as a quantum harmonic oscillator. The prefactors haven't been checked against measurements, and an error of 0.1 eV in a barrier changes a rate 49-fold at 25 °C and 5.6-fold at 400 °C.", "hopping, in the easiest direction": {"prefactor": "1.7e12, 1.7e12, 1.7e12, 1.7e12 (from vibrations of 2.1, 2.6 and 2.7 THz at the site, and 2.7 and 3.0 THz across the saddle)", "r²SCAN+rVV10": "9.4e4, 2.7e6, 1.3e8, 1.1e9", "rev-vdW-DF2": "4.1e5, 8.9e6, 2.9e8, 2.0e9", "PBEsol": "3.4e3, 1.9e5, 1.9e7, 2.4e8", "HSE06": "7.1e5, 1.4e7, 4.0e8, 2.6e9", "fastest_over_slowest": "2.1e2, 71, 21, 11"}, "hopping, in any other direction": {"prefactor": "1.5e12, 1.5e12, 1.5e12, 1.5e12 (from vibrations of 2.1, 2.6 and 2.7 THz at the site, and 2.2 and 4.2 THz across the saddle)", "r²SCAN+rVV10": "1.6e-3, 1.7e0, 4.5e3, 3.6e5", "rev-vdW-DF2": "2.3e-3, 2.2e0, 5.5e3, 4.2e5", "PBEsol": "6.5e-4, 7.9e-1, 2.6e3, 2.4e5", "HSE06": "2.9e-2, 1.7e1, 2.3e4, 1.3e6", "fastest_over_slowest": "45, 21, 8.8, 5.4"}}, "routes_in_r²SCAN+rVV10": {"barrier for hopping, in the easiest direction": "The route runs along the [1-10] chains. On the corrected potential the route has 2 moves, of 2.6 and 2.6 Å, and advances by (4.3, 0.0) Å.", "barrier for hopping, in any other direction": "The route runs across the [1-10] chains. On the corrected potential the route has 3 moves, of 2.6, 1.8 and 3.8 Å, and advances by (0.0, -6.1) Å."}, "sites_and_saddles_in_r²SCAN+rVV10": {"lowest site": {"nearest_neighbours_A": "1 As at 2.91, 2 In at 2.99", "height_over_the_clean_slab's_outermost_atom_A": 0.87, "most_displaced_atom_of_the_slab": "In, by 0.46 Å", "adatom's_Bader_charge_e": 0.3, "adatom's_Hirshfeld_moment_muB": 0.0, "highest_filled_and_lowest_empty_level_at_the_sampled_k_points_from_the_vacuum_eV": {"r²SCAN+rVV10": [-4.95, -3.9], "HSE06+D3(BJ)": [-5.03, -3.67]}, "atoms_around_the_adatom_A": "Sn 0.00 0.00 0.00; As 0.00 -2.72 -1.03; In 2.16 1.66 -1.24; In -2.16 1.66 -1.24; As 0.00 3.19 -0.89; In 0.00 -1.47 -3.42; As -2.16 0.03 -3.33; As 2.17 0.03 -3.34"}, "saddle of the hop in the easiest direction": {"energy_over_the_lowest_site_eV": 0.43, "nearest_neighbours_A": "1 As at 2.77, 1 In at 2.97", "height_over_the_clean_slab's_outermost_atom_A": 1.48, "most_displaced_atom_of_the_slab": "In, by 0.77 Å", "adatom's_Bader_charge_e": 0.33, "adatom's_Hirshfeld_moment_muB": 0.05, "highest_filled_and_lowest_empty_level_at_the_sampled_k_points_from_the_vacuum_eV": {"r²SCAN+rVV10": [-4.83, -4.03], "HSE06+D3(BJ)": [-4.91, -3.84]}, "adatom's_rough_share_of_the_motion_along_the_path": 0.92, "atoms_around_the_adatom_A": "Sn 0.00 0.00 0.00; As 0.80 -2.02 -1.72; In -1.16 2.13 -1.72; In 0.83 -0.67 -4.04; As -3.43 -1.98 -1.49; As 0.90 3.88 -1.41"}, "saddle of the hop in another direction": {"energy_over_the_lowest_site_eV": 0.885, "nearest_neighbours_A": "1 As at 2.64, 1 In at 2.85", "height_over_the_clean_slab's_outermost_atom_A": 1.87, "most_displaced_atom_of_the_slab": "In, by 0.97 Å, with its neighbours 1 As at 2.61, 1 As at 2.69, 1 As at 2.81, 1 Sn at 2.85 Å", "adatom's_Bader_charge_e": 0.44, "adatom's_Hirshfeld_moment_muB": 0.0, "highest_filled_and_lowest_empty_level_at_the_sampled_k_points_from_the_vacuum_eV": {"r²SCAN+rVV10": [-4.59, -3.91], "HSE06+D3(BJ)": [-4.69, -3.67]}, "adatom's_rough_share_of_the_motion_along_the_path": 0.83, "atoms_around_the_adatom_A": "Sn 0.00 0.00 0.00; As 0.77 0.32 -2.51; In -1.55 -1.22 -2.06; As -3.35 0.76 -1.85; In 3.23 -0.53 -2.64; In 0.95 2.25 -4.28"}, "other site 1": {"energy_over_the_lowest_site_eV": 0.065, "nearest_neighbours_A": "2 As at 2.93, 1 In at 3.01", "height_over_the_clean_slab's_outermost_atom_A": 1.4, "most_displaced_atom_of_the_slab": "In, by 0.91 Å, with its neighbours 1 As at 2.66, 2 As at 2.73, 1 Sn at 3.01 Å", "adatom's_Bader_charge_e": 0.41, "adatom's_Hirshfeld_moment_muB": 0.0, "highest_filled_and_lowest_empty_level_at_the_sampled_k_points_from_the_vacuum_eV": {"r²SCAN+rVV10": [-4.83, -3.84]}, "atoms_around_the_adatom_A": "Sn 0.00 0.00 0.00; As -2.01 -1.46 -1.55; As 2.01 -1.46 -1.55; In 0.00 2.59 -1.54; In 0.00 -2.95 -2.25; As 0.00 1.40 -3.92"}, "rearranged structure": {"energy_over_the_lowest_site_eV": -0.413, "nearest_neighbours_A": "1 As at 2.68, 2 As at 2.71, 1 In at 3.18", "height_over_the_clean_slab's_outermost_atom_A": -0.09, "most_displaced_atom_of_the_slab": "In, by 4.05 Å, with its neighbours 1 As at 3.11, 1 As at 3.12, 1 Sn at 3.18, 1 In at 3.79 Å", "adatom's_Bader_charge_e": 0.46, "adatom's_Hirshfeld_moment_muB": 0.0, "highest_filled_and_lowest_empty_level_at_the_sampled_k_points_from_the_vacuum_eV": {"r²SCAN+rVV10": [-4.84, -3.53]}, "atoms_around_the_adatom_A": "Sn 0.00 0.00 0.00; As 0.00 -1.27 -2.36; As -2.05 1.78 0.10; As 2.05 1.78 0.10; In 0.00 -2.66 1.75; In 2.10 -2.85 -2.31; In -2.10 -2.85 -2.31"}}, "clean_surface": {"band_edges_on_a_Γ_centred_2x2_mesh_from_the_vacuum_eV": {"r²SCAN+rVV10": [-5.1, -4.14], "HSE06+D3(BJ)": [-5.23, -3.97]}, "the_same_at_the_k_points_of_the_adatom's_runs,_which_can_miss_the_edges": {"r²SCAN+rVV10": [-5.4, -3.71], "HSE06+D3(BJ)": [-5.54, -3.54]}}, "free_atom": {"moment_muB": {"r²SCAN+rVV10": 2.0, "rev-vdW-DF2": 2.0, "PBEsol": 2.0, "HSE06+D3(BJ)": 2.0}, "has_fractional_occupations_in": ["rev-vdW-DF2", "PBEsol"]}, "notes_on_the_results": {"doubts": ["The search met a structure in which the atom has gone beneath the surface, or displaced or reacted with its atoms, and which is 0.41 eV lower in r²SCAN+rVV10. So any barriers are those of a metastable adatom, and the barrier to that structure, which wasn't calculated, may be lower."]}, "run_times": ["r²SCAN+rVV10 relaxation of a clean slab (60 atoms): 108 s on 16 vCPUs (AMD EPYC).", "search for sites and paths on the learned potential PET-MAD-S v1.6.0 (61 atoms): 133 s on 8 vCPUs (Intel Xeon).", "r²SCAN+rVV10 single points that steer the search in the DFT code, 18 runs (61 atoms): 13 to 34 s each on one H100.", "search for sites and paths on the learned potential PET-OMAD-S v1.0.0, corrected to the DFT points so far, 5 runs (61 atoms): 107 to 417 s each on 8 vCPUs (AMD EPYC, Intel Xeon).", "r²SCAN+rVV10 points that settle a minimum, and its search for lower states, in the DFT code, 3 runs (61 atoms): 30 to 52 s each on one H100.", "r²SCAN+rVV10 points that settle a saddle, and its search for lower states, in the DFT code, 3 runs (61 atoms): 56 to 85 s each on one H100.", "r²SCAN+rVV10 single point of a clean slab, with the search for lower states, in the DFT code (60 atoms): 151 s on 16 vCPUs (AMD EPYC).", "r²SCAN+rVV10 states of a free atom in the DFT code (1 atoms): 148 s on 8 vCPUs (AMD EPYC).", "r²SCAN+rVV10 single point of a clean slab, for its band edges, in the DFT code (60 atoms): 16 s on one H200.", "r²SCAN+rVV10 single points for the adatom's vibrations in the DFT code, 3 runs (61 atoms): 18 to 57 s each on one H100.", "rev-vdW-DF2 relaxation of a clean slab, 2 runs (60 atoms): 60 to 90 s each on 16 vCPUs (AMD EPYC).", "rev-vdW-DF2 single point of a clean slab, with the search for lower states, in the DFT code (60 atoms): 99 s on 16 vCPUs (AMD EPYC).", "rev-vdW-DF2 states of a free atom in the DFT code (1 atoms): 54 s on 8 vCPUs (AMD EPYC).", "rev-vdW-DF2 points that settle a minimum, and its search for lower states, in the DFT code, 2 runs (61 atoms): 38 to 45 s each on one H100.", "rev-vdW-DF2 points that settle a saddle, and its search for lower states, in the DFT code, 3 runs (61 atoms): 33 to 39 s each on one H100.", "PBEsol relaxation of a clean slab, 2 runs (60 atoms): 11 to 75 s each on 16 vCPUs (AMD EPYC).", "PBEsol single point of a clean slab, with the search for lower states, in the DFT code (60 atoms): 97 s on 16 vCPUs (AMD EPYC).", "PBEsol states of a free atom in the DFT code (1 atoms): 70 s on 8 vCPUs (AMD EPYC).", "PBEsol points that settle a minimum, and its search for lower states, in the DFT code, 2 runs (61 atoms): 27 to 28 s each on one H100.", "PBEsol points that settle a saddle, and its search for lower states, in the DFT code, 3 runs (61 atoms): 29 to 45 s each on one H100.", "HSE06+D3(BJ) single point of a clean slab, with the search for lower states, in the DFT code (60 atoms): 39 s on one H200.", "HSE06+D3(BJ) states of a free atom in the DFT code (1 atoms): 107 s on 8 vCPUs (AMD EPYC).", "HSE06+D3(BJ) single point of a clean slab, for its band edges, in the DFT code (60 atoms): 11 s on one H200.", "HSE06+D3(BJ) single points, with the search for lower states, in the DFT code (61 atoms): 163 s on one H100."]}